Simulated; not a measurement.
{"formula": "La2Ag2O2TeSe", "space_group": "P4mm", "property": "self-trapping of a carrier as a small polaron", "of": {"carrier": "electron"}, "method": {"name": "r²SCAN supercell at one k-point, searched from several distortions in PBEsol, with the carrier's self-interaction avoided by taking its energy from an orbital of the distorted, neutral cell and its forces from a run with a twentieth of it, and corrected for the cell's size", "program": "VASP 6.6.1, with our DFT code for the permittivities, and pydefect 0.10.1 for the correction", "known_error": "In 34 cases in oxides and halides, of which only three were free holes, it agreed with measurement on whether a carrier traps itself."}, "notes": ["A starting distortion around a single atom was calculated for Ag and La, and for no other element.", "The values leave out spin–orbit coupling.", "The remaining notes are on the crystal's structure and ground state.", "r²SCAN puts Cu's and Ag's filled d levels too high, so such a compound's gap is typically 0.6 to 1.1 eV too narrow, and can close.", "With spin–orbit coupling a gap in r²SCAN is usually too narrow, so it needn't be nearer the real one than the gap without."], "values": {"trapping_energy_eV": 0.0}, "structure": {"cell": {"a": 4.183, "c": 9.701}, "sites": [["Ag", "2c", 0.5, 0, 0], ["La", "1a", 0, 0, 0.3555], ["La", "1b", 0.5, 0.5, 0.5995], ["O", "2c", 0.5, 0, 0.4788], ["Te", "1a", 0, 0, 0.7943], ["Se", "1b", 0.5, 0.5, 0.1888]], "relaxed_in": "r²SCAN", "starting_structure": "a calculated one from the Open Quantum Materials Database"}, "ground_state": {"method": "r²SCAN", "program": "our DFT code", "energy_above_hull_meV_per_atom": 3, "magnetic_order": "none"}, "notes_on_the_results": {"notes": ["The supercell has 64 atoms, and its images lie 11.8 Å apart. In that cell, at one mean-value k-point, away from Γ, VASP relaxed four starting distortions with PBEsol, and then with r²SCAN the lowest that stayed localised and the likeliest that didn't. In r²SCAN, at that k-point, the undistorted cell's lowest empty orbital is 34% on Se, 27% on Ag, 17% on Te and 17% on La, counting only what lies within spheres about the atoms, which would miss much of it if it is s-like. The electron's level is the energy of the lowest empty orbital of the distorted, neutral cell.", "A localised electron is only metastable, and costs 0.22 eV more than a free one at the conduction-band bottom. So the trapping energy is given as 0. Its level lies 0.27 eV below that edge, and the distortion costs 0.49 eV.", "15% of its orbital is on one Te, with 28% in all on three Ag, 7% on one La and 13% in all on two Se, up to 5.6 Å away. The Te's 4 bonds to Ag, of 2.89 Å, lengthen by between 0.08 and 0.16 Å, and its 5 bonds to La, of 3.51 to 4.25 Å, shorten by between 0.09 and 0.21 Å. The Te moves 0.23 Å relative to those neighbours.", "These energies already include pydefect's correction for the cell's small size, mostly for the ions' polarisation beyond it. It lowers the electron's energy by 0.15 eV and deepens its level by 0.30 eV, but those parts depend on the supercell, and only the totals belong to the crystal. The correction uses a high-frequency permittivity of 6.9 to 7.2 by axis, and a static permittivity of 17 to 23 by axis."]}, "run_times": {"this_property": ["Our DFT code, r²SCAN single point (8 atoms, 64 k-points): 11 s on 4 vCPUs (AMD EPYC).", "Our DFT code, r²SCAN DFPT Γ-point phonons, permittivity and Born charges with their ground state (8 atoms, 100 k-points, further k-points of its own for the field's response): 39 s on 16 vCPUs (AMD EPYC).", "pydefect, finite-size charge corrections, 4 runs: 3 to 4 s each on 4 vCPUs (AMD EPYC), summing to 15 s."]}}